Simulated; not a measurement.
{"formula": "Sb3Te", "space_group": "Pmm2", "property": "Bader charges", "method": {"name": "r²SCAN+rVV10, with Bader's analysis of the density", "program": "our DFT code", "known_error": "In our tests on over 100 crystals, our DFT code's and VASP's mean charges of an element differed by 0.01 e in the median, and by about 0.3 e at most, in perchlorates, where our DFT code's match a calculation with all the electrons."}, "notes": ["Sites are numbered by element in the order of the structure's list, and are given only where an element's atoms differ by 0.05 e or more.", "A Bader charge is not an oxidation state: in a salt it's usually smaller, and in an alloy it also counts how the atoms share the space.", "Our own script averages the atoms' charges, and gives any maximum of the density on a bond between two like atoms of a non-metal or metalloid to those atoms.", "Electrons between the atoms, as in an electride, count as an atom's unless the density has a maximum there.", "The values leave out spin–orbit coupling."], "values": {"mean_charges_e": {"Sb": 0.1, "Te": -0.29}, "charges_of_unlike_sites_e": {"Sb1": -0.02, "Sb2": 0.19, "Sb3": 0.12}, "mean_basin_volumes_Å3": {"Sb": 29.7, "Te": 32.3}}, "structure": {"cell": {"a": 4.227, "b": 6.231, "c": 4.609}, "sites": [["Sb", "1a", 0, 0, 0], ["Sb", "1b", 0, 0.5, 0.0289], ["Sb", "1c", 0.5, 0, 0.563], ["Te", "1d", 0.5, 0.5, 0.5304]], "relaxed_in": "r²SCAN+rVV10", "starting_structure": "a calculated one from the Alexandria database"}, "ground_state": {"method": "r²SCAN+rVV10", "program": "our DFT code", "energy_above_hull_meV_per_atom": 86, "magnetic_order": "none"}, "run_times": {"this_property": ["Our DFT code, r²SCAN+rVV10 single point with Bader charges (4 atoms, 1,728 k-points): 12 s on 16 vCPUs (AMD EPYC)."]}}